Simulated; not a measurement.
{"formula": "TlNdSiS4", "space_group": "P2_1/m", "property": "Bader charges", "method": {"name": "r²SCAN+rVV10, with Bader's analysis of the density", "program": "our DFT code", "known_error": "In our tests on ten compounds of lanthanides with 4f in the core, our DFT code's charge on the lanthanide was 0.03 to 0.08 e higher than VASP's, and no other element's differed by more."}, "notes": ["A Bader charge is not an oxidation state: in a salt it's usually smaller, and in an alloy it also counts how the atoms share the space.", "Our own script averages the atoms' charges, and gives any maximum of the density on a bond between two like atoms of a non-metal or metalloid to those atoms.", "The values leave out spin–orbit coupling.", "The remaining notes are on the crystal's structure and ground state.", "Nd is calculated as trivalent, with its 4f electrons held in the core, so their moment and levels are left out. Its PAW file is pslibrary's, regenerated with an added f projector that was set by agreement with VASP.", "The gap in r²SCAN+rVV10 is usually too narrow, but the 4f levels that are left out, above all Pr's and Tb's, can really lie inside a wide gap, and make the real one narrower still.", "The ground state's values with spin–orbit coupling are our DFT code's without it, plus the changes that VASP finds in r²SCAN, since our DFT code can't add it with our PAW files that hold 4f electrons in the core."], "values": {"mean_charges_e": {"Tl": 0.7, "Nd": 1.98, "Si": 2.7, "S": -1.35}, "mean_basin_volumes_Å3": {"Tl": 30.2, "Nd": 18.9, "Si": 5.3, "S": 29.7}}, "structure": {"cell": {"a": 6.485, "b": 6.525, "c": 8.616, "beta": 107.95}, "sites": [["Tl", "2e", 0.2318, 0.25, 0.4323], ["Nd", "2e", 0.2664, 0.25, 0.9467], ["Si", "2e", 0.7114, 0.25, 0.8135], ["S", "2e", 0.8985, 0.25, 0.0651], ["S", "2e", 0.9041, 0.25, 0.6578], ["S", "4f", 0.5034, 0.0036, 0.2253]], "relaxed_in": "r²SCAN+rVV10", "starting_structure": "a calculated one from the Alexandria database"}, "ground_state": {"method": "r²SCAN+rVV10", "program": "our DFT code", "energy_above_hull_meV_per_atom": 0, "magnetic_order_without_4f_moments": "none"}, "run_times": {"this_property": ["Our DFT code, r²SCAN+rVV10 single point with Bader charges (14 atoms, 120 k-points): 20 s on 16 vCPUs (Intel Xeon)."]}}